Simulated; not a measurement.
{"formula": "C11H15BINO4", "space_group": "P2_1", "property": "relaxed structure and formation energy", "method": {"name": "r²SCAN+rVV10", "program": "dft", "known_error": "On molecular and organic crystals with hydrogen in our tests, none with a Hubbard U, it put 14 formation energies 0.1 eV per atom below their measured enthalpies, and made volumes 5% too small, on average. Its competing phases and elements may have used any of our builds. Put on one zero, their energies agreed within 0.13 meV per atom in nine of ten, but about one magnetic run in fifty ended in another state."}, "notes": ["The values with spin–orbit coupling rest on a further run, with no atom moved. All the others leave it out.", "The hull is built from a list of measured and predicted phases of these elements, in the same method. Most of those were relaxed by a learned potential and then loosely by DFT, which in a few left the potential's cell as it was.", "The formation energy leaves out zero-point energy, which matters with so much hydrogen, and in our tests those of compounds rich in N–H bonds lay 0.06 to 0.19 eV per atom below their measured enthalpies.", "The cohesive energy is relative to free atoms, and not to free molecules.", "An organic compound can lie far above the hull and still keep, since its bonds change only over high barriers.", "The groups are judged by their atoms' distances, and leave out bonds to metals.", "A label such as C1 counts that element's sites, in the structure's order.", "Our list of phases has no other structure of this formula, so none was compared.", "In a crystal of molecules, the gap in r²SCAN+rVV10 was typically 35 to 45% narrower than by G₀W₀ in our tests."], "structure": {"cell": {"a": 6.433, "b": 7.425, "c": 13.503, "beta": 98.89}, "sites": [["C", "2a", 0.0189, 0, 0.1302], ["C", "2a", -0.0071, 0.1221, 0.2193], ["C", "2a", 0.0228, 0.1156, 0.7322], ["C", "2a", 0.0774, 0.744, 0.4306], ["C", "2a", 0.1316, 0.6491, 0.3495], ["C", "2a", 0.1263, 0.3056, 0.569], ["C", "2a", 0.1539, 0.5278, 0.9585], ["C", "2a", 0.2187, 0.1729, 0.2626], ["C", "2a", 0.2291, 0.1777, 0.7357], ["C", "2a", 0.2768, 0.2729, 0.6526], ["C", "2a", 0.3189, 0.2014, 0.169], ["H", "2a", -0.0185, 0.0436, 0.7964], ["H", "2a", 0.024, 0.8589, 0.1517], ["H", "2a", 0.0897, 0.5523, 0.7276], ["H", "2a", 0.097, 0.7427, 0.807], ["H", "2a", 0.167, 0.3789, 0.5054], ["H", "2a", 0.2142, 0.0783, 0.0277], ["H", "2a", 0.2921, 0.6051, 0.3494], ["H", "2a", 0.227, 0.293, 0.3095], ["H", "2a", 0.2644, 0.3261, 0.1308], ["H", "2a", 0.2925, 0.663, 0.1166], ["H", "2a", 0.3301, 0.9383, 0.1174], ["H", "2a", 0.2962, 0.0625, 0.3076], ["H", "2a", 0.4354, 0.3228, 0.6527], ["H", "2a", 0.49, 0.1958, 0.1788], ["H", "2a", 0.4801, 0.0022, 0.9547], ["B", "2a", 0.4018, 0.1381, 0.8283], ["O", "2a", 0.1039, 0.6095, 0.0332], ["O", "2a", 0.3325, 0.4695, 0.9488], ["O", "2a", 0.4023, 0.7107, 0.1715], ["O", "2a", 0.357, 0.0234, 0.9013], ["N", "2a", 0.2311, 0.0479, 0.1031], ["I", "2a", 0.3115, 0.7983, 0.5537]], "relaxed_in": "r²SCAN+rVV10", "before_relaxation": {"source": "a measured one from the Crystallography Open Database", "space_group": "P2_1", "cell": {"a": 6.585, "b": 7.812, "c": 13.493, "beta": 100.29}, "sites": [["C", "2a", 0.024, 0, 0.1348], ["C", "2a", 0.0238, 0.1296, 0.2224], ["C", "2a", 0.0535, 0.105, 0.737], ["C", "2a", 0.0583, 0.752, 0.4205], ["C", "2a", 0.1041, 0.6432, 0.345], ["C", "2a", 0.1377, 0.323, 0.5829], ["C", "2a", 0.1577, 0.524, 0.9507], ["C", "2a", 0.2502, 0.1898, 0.25], ["C", "2a", 0.2521, 0.178, 0.7447], ["C", "2a", 0.2917, 0.285, 0.6662], ["C", "2a", 0.3243, 0.192, 0.1487], ["H", "2a", 0.0255, 0.0361, 0.7889], ["H", "2a", 0.026, 0.8815, 0.1588], ["H", "2a", 0.0269, 0.5769, 0.7216], ["H", "2a", 0.0655, 0.7257, 0.8008], ["H", "2a", 0.1663, 0.395, 0.5321], ["H", "2a", 0.202, 0.045, 0.0325], ["H", "2a", 0.2369, 0.6008, 0.3476], ["H", "2a", 0.2603, 0.3018, 0.2815], ["H", "2a", 0.269, 0.289, 0.108], ["H", "2a", 0.2801, 0.674, 0.1208], ["H", "2a", 0.302, 0.944, 0.1124], ["H", "2a", 0.3322, 0.1111, 0.2965], ["H", "2a", 0.4231, 0.331, 0.6693], ["H", "2a", 0.4724, 0.185, 0.1518], ["H", "2a", 0.496, 0.007, 0.958], ["B", "2a", 0.4255, 0.139, 0.8367], ["O", "2a", 0.121, 0.597, 0.0322], ["O", "2a", 0.3368, 0.471, 0.9367], ["O", "2a", 0.3801, 0.715, 0.1612], ["O", "2a", 0.3941, 0.026, 0.9122], ["N", "2a", 0.2252, 0.032, 0.0969], ["I", "2a", 0.3045, 0.821, 0.5465]]}}, "values": {"formation_energy_eV_per_atom": -0.407, "energy_above_hull_meV_per_atom": 186, "cohesive_energy_eV_per_atom": 4.76, "band_gap_eV": 3.83, "gap_is_direct": false, "least_direct_gap_eV": 3.85, "density_g_per_cm3": 1.89, "volume_Å3_per_atom": 9.65, "magnetic_order": "none", "formation_energy_with_spin_orbit_eV_per_atom": -0.406, "band_gap_with_spin_orbit_eV": 3.75, "least_direct_gap_with_spin_orbit_eV": 3.75, "covalent_groups_of_non_metals_per_formula_unit": {"C5H9NO2": 1, "C6H6BIO2": 1}, "dimensions_of_bonding": 0, "is_polar": true, "nearest_neighbours_Å": {"H–O": 1.0, "H–N": 1.03, "C–H": 1.08, "C–O": 1.25, "B–O": 1.37, "C–C": 1.39, "C–I": 2.1}, "neighbours": {"C1": "1 H at 1.09 Å, 1 N at 1.51 Å and 2 C at 1.52 and 1.54 Å", "C2 and C8": "2 H at 1.09 Å (108° apart) and 2 C at 1.52 to 1.54 Å (C–C–C 102 to 104°)", "C3, C5, C6 and C10": "1 H at 1.08 to 1.09 Å and 2 C at 1.39 to 1.40 Å (C–C–C 119 to 122°)", "C4": "2 C at 1.39 Å (121° apart) and 1 I at 2.10 Å", "C7": "2 O at 1.25 and 1.26 Å (127° apart) and 1 C at 1.52 Å", "C9": "2 C at 1.40 Å (118° apart) and 1 B at 1.57 Å", "C11": "2 H at 1.09 Å (110° apart), 1 N at 1.50 Å and 1 C at 1.52 Å (N–C–C 103°)", "H1, H2, H3, H4, H5, H7, H8, H9, H12, H13 and H14": "1 C at 1.08 to 1.09 Å", "H6": "1 N at 1.03 Å, facing 1 O at 2.10 Å (N–H···O 111°)", "H10 and H15": "1 O at 1.00 to 1.01 Å, facing 1 O at 1.57 to 1.65 Å (O–H···O 173 to 174°)", "H11": "1 N at 1.03 Å, facing 1 O at 1.87 Å (N–H···O 153°)", "B": "2 O at 1.37 Å (123° apart) and 1 C at 1.57 Å", "O1 and O2": "1 C at 1.25 to 1.26 Å", "O3 and O4": "1 H at 1.00 to 1.01 Å and 1 B at 1.37 Å", "N": "2 H at 1.03 Å (109° apart) and 2 C at 1.50 and 1.51 Å (C–N–C 108°)", "I": "1 C at 2.10 Å"}, "lowest_mixture_of_other_formulas": [{"formula": "C", "share_of_atoms": 0.288}, {"formula": "CH4", "space_group": "I-43m", "share_of_atoms": 0.227, "formation_energy_eV_per_atom": -0.258, "structure_is_from": "the Materials Project"}, {"formula": "H3BO3", "space_group": "P3_2", "share_of_atoms": 0.212, "formation_energy_eV_per_atom": -1.633, "structure_is_from": "the Materials Project"}, {"formula": "NH4I", "space_group": "P4/nmm", "share_of_atoms": 0.182, "formation_energy_eV_per_atom": -0.499, "structure_is_from": "the Materials Project"}, {"formula": "H2O", "space_group": "R-3", "share_of_atoms": 0.091, "formation_energy_eV_per_atom": -1.067, "structure_is_from": "the Materials Project"}], "energy_above_that_mixture_meV_per_atom": 186}, "measured": ["Measured at 293 K: a = 6.585 Å, b = 7.812 Å, c = 13.493 Å and β = 100.29° (CrystEngComm, 2015; COD 7219126). The relaxed volume is 6.7% smaller. In the measured cell, the relaxed fractional coordinates put the farthest atom 0.47 Å from its measured place."], "notes_on_the_results": {"notes": ["DFT reaches this structure both by itself and after a learned potential has taken the relaxation's first steps. No distortion of lower symmetry was looked for, except any that an order of spins or orbitals brings, so the crystal may be unstable against one.", "Its volume ends 7% smaller than in the measured structure from which it began. The calculation leaves out thermal and zero-point expansion.", "The strongest bonds, judged by their lengths, form separate C₅H₉O₂N and C₆H₆BO₂I groups, and the shortest contact between those is H–O at 1.57 Å. Between atoms other than H it is O–O at 2.57 Å.", "The formation energy is relative to graphite, H₂ molecules, α-rhombohedral B, O₂ molecules, N₂ molecules and solid I₂.", "No moments survive from a start with parallel spins.", "The band gap is indirect, from the zone-boundary point k = (0.5, 0, 0) to a point near k = (0.37, 0, −0.55). At their nearest, the two edges' k-points lie 0.23 Å⁻¹ apart. The least direct gap lies at a point near k = (0.42, 0, −0.58). Here k is in the reciprocal axes of the conventional cell."]}, "run_times": {"relaxation_and_ground_state": ["The learned potential PET-MAD, first guess at the structure, which DFT may not use (66 atoms): 52 s on 4 vCPUs (AMD EPYC).", "r²SCAN+rVV10 single point, 3 runs (66 atoms): from 7 s (12 k-points) to 39 s (18 k-points, spin-polarised) on 16 vCPUs (Intel Xeon), summing to 65 s.", "r²SCAN+rVV10 relaxation, 5 runs (66 atoms): from 13 s (16 k-points, 2 steps) to 88 s (12 k-points, 10 steps) on 16 vCPUs, summing to 3.3 min.", "r²SCAN+rVV10 single point with band energies, 3 runs (66 atoms, 16 k-points): from 14 s (bands at 10 k-points) to 28 s (bands at 57 k-points) on 16 vCPUs, summing to 62 s.", "r²SCAN+rVV10+SOC single point with band energies (66 atoms, 12 k-points, bands at 16 k-points): 49 s on 16 vCPUs (Intel Xeon).", "Together these used 1.7 vCPU-hours."]}}